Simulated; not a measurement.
{"formula": "LaRhGe2", "space_group": "Cmcm", "property": "surface energy and work function", "of": {"face": "(0 1 0)", "termination": "Ge, with La at 1.15 Å beneath it as cut"}, "method": {"name": "r²SCAN on a slab", "program": "dft", "known_error": "In our r²SCAN tests, work functions were 0.2 eV too low on average and up to 0.7 (37 faces of 16 crystals), and five elements' mean surface energies within 21% of measurement; compounds' are untested."}, "notes": ["The surface stress is rough: in our test on one face of a metal, it went from 0.8 to 1.9 N/m with the mesh and the thickness.", "The cut breaks 20.9 La–Ge (3.39 Å) and 10.4 Ge–Ge (2.60 Å) bonds per nm², for the two new faces together.", "The slab is bare and stoichiometric. A learned potential (PET-OMat) chose its cut and starting positions, from which r²SCAN relaxed it. A reconstruction may have been missed, and no other thickness was tried."], "caution": "The crystal's structure or ground state is in some doubt; see the notes after the results.", "structure": {"cell": {"a": 4.403, "b": 17.262, "c": 4.356}, "sites": [["La", "4c", 0, 0.1083, 0.25], ["Rh", "4c", 0, 0.3189, 0.25], ["Ge", "4c", 0, 0.4586, 0.25], ["Ge", "4c", 0, 0.7499, 0.25]], "relaxed_in": "r²SCAN", "starting_structure": "a calculated one from the Materials Project", "slab": {"atoms": 16, "thickness_A": 17.3, "surface_cell": {"a": 4.36, "b": 4.4, "gamma": 90.0}}}, "values": {"surface_energy_J_per_m2": 1.32, "work_function_eV": 4.42, "tensile_surface_stress_averaged_over_directions_N_per_m": 0.0, "outer_atoms_move_out_from_slab_middle_A": {"Ge": -0.15}}, "ground_state": {"method": "r²SCAN", "program": "dft", "energy_above_hull_meV_per_atom": 0, "magnetic_order": "none"}, "notes_on_the_results": {"notes": ["The remaining notes are on the crystal's structure and ground state.", "Learned potentials relaxed some other structures of this formula and put them higher, and DFT didn't calculate them, so one may still be lower."]}, "run_times": {"this_property": ["The learned potential PET-OMat, first guess at the structure, which DFT may not use (8 atoms): 13 s on 4 vCPUs (AMD EPYC).", "The learned potential PET-OMat, screening and relaxations of candidate slabs, 3 runs (at most 112 atoms): from 26 s (1 face) to 4.0 min (13 faces) on 16 vCPUs, summing to 4.9 min.", "r²SCAN relaxation in a fixed cell, 3 runs (cell with vacuum): from 24 s (16 atoms, 81 k-points, 4 steps) to 2.1 min (32 atoms, 24 k-points, 6 steps) on 16 vCPUs (AMD EPYC), summing to 4.5 min.", "r²SCAN single point, 6 runs: from 21 s (8 atoms, 1,365 k-points) to 72 s (32 atoms, 54 k-points, cell with vacuum) on 16 vCPUs (AMD EPYC), summing to 4.1 min.", "Together these used 3.6 vCPU-hours.", "These runs were for 3 cuts of its faces together."]}}